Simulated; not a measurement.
{"formula": "Ca3Zn2As4", "space_group": "C2/m", "property": "relaxed structure and formation energy", "method": {"name": "r²SCAN", "program": "dft", "known_error": "On compounds other than oxides and halides in our tests, it missed measured formation enthalpies by 0.06 eV per atom and volumes by 1.6% on average. Its competing phases and elements may have used any of our builds. Put on one zero, their energies agreed within 0.13 meV per atom in nine of ten, but about one magnetic run in fifty ended in another state."}, "notes": ["A learned potential took the relaxation's first steps, and DFT finished it. No distortion of lower symmetry was looked for, except any that an order of spins or orbitals brings, so the crystal may be unstable against one.", "The hull is built from a list of measured and predicted phases of these elements, in the same method. Most of those were relaxed by a learned potential and then loosely by DFT, which in a few left the potential's cell as it was.", "The states at the Fermi level are averaged over about 0.1 eV.", "A label such as Ca1 counts that element's sites, in the structure's order.", "The formation energy is relative to fcc Ca, hcp Zn and black As (not its usual form).", "Our list of phases has no other structure of this formula, so none was compared."], "values": {"formation_energy_eV_per_atom": -1.0, "energy_above_hull_meV_per_atom": 20, "cohesive_energy_eV_per_atom": 3.3, "band_gap_eV": 0.0, "states_at_fermi_level_per_eV_per_atom": 0.11, "unenhanced_sommerfeld_coefficient_mJ_per_K2_per_mol_of_atoms": 0.25, "density_g_per_cm3": 4.57, "volume_Å3_per_atom": 22.21, "magnetic_order": "none", "dimensions_of_bonding": 3, "is_polar": false, "nearest_neighbours_Å": {"As–As": 2.48, "Zn–As": 2.54, "Ca–As": 2.95}, "neighbours": {"Ca1": "6 As (2 at 2.95 and 4 at 2.99 Å) [CaAs₆ octahedron]", "Ca2": "7 As (3 at 3.05, 2 at 3.07 and 2 at 3.26 Å) and 3 Zn (1 at 3.27 and 2 at 3.28 Å)", "Zn": "4 As (2 at 2.54, 1 at 2.56 and 1 at 2.57 Å), 2 Zn at 3.09 Å and 3 Ca (1 at 3.27 and 2 at 3.28 Å) [ZnAs₄ tetrahedron, angles 106 to 112°]", "As1": "3 Zn (2 at 2.54 and 1 at 2.57 Å) and 4 Ca (1 at 2.95 and 3 at 3.05 Å)", "As2": "1 As at 2.48 Å, 1 Zn at 2.56 Å (As–As–Zn 114°) and 6 Ca (2 at 2.99, 2 at 3.07 and 2 at 3.26 Å)"}, "shortest_distances_of_other_pairs_Å": {"Ca–Ca": 3.63}, "lowest_mixture_of_other_formulas": [{"formula": "CaZn2As2", "space_group": "P-3m1", "share_of_atoms": 0.556, "formation_energy_eV_per_atom": -0.806, "structure_is_from": "the Materials Project"}, {"formula": "CaAs", "space_group": "P-62m", "share_of_atoms": 0.444, "formation_energy_eV_per_atom": -1.288, "structure_is_from": "the Materials Project"}], "energy_above_that_mixture_meV_per_atom": 20}, "structure": {"cell": {"a": 15.429, "b": 4.173, "c": 6.743, "beta": 112.95}, "sites": [["Ca", "2a", 0, 0, 0], ["Ca", "4i", 0.1412, 0, 0.5755], ["Zn", "4i", 0.3276, 0, 0.0267], ["As", "4i", 0.2076, 0, 0.2051], ["As", "4i", 0.4956, 0, 0.3126]], "relaxed_in": "r²SCAN", "before_relaxation": {"source": "a calculated one from the Alexandria database", "space_group": "C2/m", "cell": {"a": 15.509, "b": 4.192, "c": 6.798, "beta": 112.73}, "sites": [["Ca", "2a", 0, 0, 0], ["Ca", "4i", 0.1409, 0, 0.5784], ["Zn", "4i", 0.3284, 0, 0.0263], ["As", "4i", 0.2076, 0, 0.2085], ["As", "4i", 0.4973, 0, 0.3121]]}}, "notes_on_the_results": {"notes": ["Through its 6 As, Ca1 shares faces with 2 Ca, edges with 4 Ca and 4 Zn, and corners with 12 Ca (Ca–As–Ca 132 to 144°) and 2 Zn. Through its 7 As, Ca2 shares faces with 4 Ca, edges with 5 Ca and 3 Zn, and corners with 6 Ca and 7 Zn. Through its 4 As, Zn shares edges with 5 Ca and 2 Zn, and corners with 8 Ca and 2 Zn (Zn–As–Zn 111°).", "The relaxed crystal is itself among the listed phases, one built by analogy with a form of Ba₃Zn₂As₄.", "No moments survive from a start with parallel spins.", "It has no gap, as the valence and conduction bands overlap, by at least 0.27 eV."]}, "run_times": {"relaxation_and_ground_state": ["The learned potential PET-MAD, first guess at the structure, which DFT may not use (9 atoms): 10 s on 4 vCPUs (AMD EPYC).", "r²SCAN single point, 3 runs (9 atoms): from 12 s (48 k-points, spin-polarised) to 19 s (160 k-points, spin-polarised, light settings) on 4 vCPUs (AMD EPYC), summing to 46 s.", "r²SCAN single point (9 atoms, 450 k-points): 12 s on 16 vCPUs (AMD EPYC).", "r²SCAN relaxation, 2 runs (9 atoms): 9 s (96 k-points, 5 steps) and 11 s (192 k-points, 3 steps) on 16 vCPUs (AMD EPYC).", "r²SCAN single point with band energies, 2 runs (9 atoms, 240 k-points): 8 s (bands at 41 k-points) and 14 s (bands at 296 k-points) on 16 vCPUs (AMD EPYC).", "r²SCAN single point with band energies (9 atoms, 240 k-points, bands at 26 k-points): 20 s on 4 vCPUs (AMD EPYC).", "Together these used 19 vCPU-minutes."]}}